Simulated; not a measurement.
{"formula": "RbKCa2As2", "space_group": "P4mm", "property": "spin–orbit splittings at the band edges", "method": {"name": "r²SCAN with spin–orbit coupling", "program": "dft", "known_error": "In our tests on 11 semiconductors with no atom heavier than tellurium, r²SCAN's split-off energies were typically 5% under the measured ones (in Carrier and Wei, arXiv:cond-mat/0403409), while its gaps are usually too narrow, and its spin splittings have had only one test against measurement (Sakano et al., arXiv:1205.3005)."}, "notes": ["The bands, and so the gap, were made self-consistent with spin–orbit coupling, with no atom moved.", "The remaining notes are on the crystal's structure and ground state.", "The gap in r²SCAN+rVV10 is typically 20 to 30% too narrow, by our tests."], "structure": {"cell": {"a": 5.097, "c": 7.761}, "sites": [["Rb", "1a", 0, 0, 0], ["K", "1b", 0.5, 0.5, 0.2517], ["Ca", "2c", 0.5, 0, 0.6266], ["As", "1a", 0, 0, 0.4381], ["As", "1b", 0.5, 0.5, 0.818]], "relaxed_in": "r²SCAN+rVV10", "starting_structure": "a calculated one from the Open Quantum Materials Database"}, "values": {"r²SCAN_gap_without_the_coupling_eV": 1.88, "r²SCAN_gap_with_the_coupling_eV": 1.87, "valence_top_at": "M", "conduction_bottom_at": "Γ", "valence_spin_splitting_meV": 0, "valence_spin_splitting_coefficient_α_eV_Å": 0.1, "conduction_spin_splitting_meV": 0, "conduction_spin_splitting_coefficient_α_eV_Å": "under 0.05"}, "ground_state": {"method": "r²SCAN+rVV10", "program": "dft", "energy_above_hull_meV_per_atom": 2, "magnetic_order": "none"}, "notes_on_the_results": {"notes": ["Without the coupling, neither edge is a threefold level that lies clear of the other bands, so no split-off energy is given.", "Spins at the valence edge: the band's two branches lie within 1 meV of each other. Near M they part by 2αk, with a linear coefficient α of 0.10 eV Å across [0 0 1] and next to nothing along it. The spins circle round the point at right angles to k, in Rashba's pattern. Their component along any one axis makes up at most 50% of their squared length, with each direction of k weighted by its splitting squared. Rashba's pattern makes up 100% of the spins' squared length, with the same weights.", "Spins at the conduction edge: the band's two branches lie within 1 meV of each other. Near Γ they have no splitting that is linear in k, or one with a coefficient under 0.05 eV Å. The fit gives about 0.026, which is too small to be resolved here."]}, "run_times": {"this_property": ["r²SCAN single point, 2 runs (6 atoms): 7 s (75 k-points) and 13 s (192 k-points) on 4 vCPUs (Intel Xeon).", "r²SCAN single point with band energies, 2 runs (6 atoms, 75 k-points): 8 s (bands at 6 k-points) and 18 s (bands at 39 k-points) on 4 vCPUs (Intel Xeon).", "r²SCAN+SOC single point with band energies (6 atoms, 75 k-points, with a search for the band edges over many further k-points): 20 s on 16 vCPUs (Intel Xeon).", "Together these used 8.4 vCPU-minutes."]}}